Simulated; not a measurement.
{"formula": "C14H12Br4", "space_group": "P-1", "property": "orbital make-up of the electronic states", "method": {"name": "r²SCAN+rVV10, with Löwdin's projections of the states", "program": "our DFT code", "known_error": "In our tests on 61 crystals, our DFT code and VASP agreed within 0.05 eV on a centre and 1 point on a share nine times in ten, but another choice of orbitals often changes a share by 10 to 60% of itself, and typically moves a centre by 0.1 eV, or by 0.3 for an early metal's d and 0.7 for a metal's p."}, "notes": ["Our DFT code projects the states on free atoms' orbitals, made orthogonal by Löwdin's method, and our own script averages over energy, so counts and shares are approximate.", "A shell's centre is the mean energy of the middle 80% of its filled states, over all its element's atoms, and its marks are the means around their 10% and 90% points. Its count includes its share of the bonds, so a formally empty shell has one too.", "Energies are from the valence-band top, and states are counted down to −12 eV, or −17 for C 2p and Br 4p. A shell may have gaps between its marks, so its centre is a mean and needn't be a level. Weight in a distant band can pull a mark far out, and the centre too.", "The shares of the highest filled and the lowest empty state are means over any states that are degenerate with them. Those within 0.3 eV can differ, since a flatter band nearby can outweigh that state.", "The rest of the states lies in shells that aren't named, such as most elements' outer s, or in no orbital, as between the atoms.", "These states are calculated without spin–orbit coupling, which would split Br 4p.", "The remaining notes are on the crystal's structure and ground state.", "In a crystal of molecules, the gap in r²SCAN+rVV10 was typically 35 to 45% narrower than by G₀W₀ in our tests."], "structure": {"cell": {"a": 6.591, "b": 7.123, "c": 8.695, "alpha": 84.59, "beta": 77.98, "gamma": 64.51}, "sites": [["C", "2i", 0.0172, 0.091, 0.4745], ["C", "2i", 0.0918, 0.7864, 0.6465], ["C", "2i", 0.1579, 0.143, 0.5479], ["C", "2i", 0.2304, 0.8383, 0.7159], ["C", "2i", 0.2639, 0.021, 0.6655], ["C", "2i", 0.3432, 0.7025, 0.841], ["C", "2i", 0.4086, 0.0836, 0.7392], ["H", "2i", 0.0661, 0.6472, 0.6851], ["H", "2i", 0.1843, 0.2816, 0.5089], ["H", "2i", 0.2561, 0.6086, 0.8988], ["H", "2i", 0.3757, 0.7814, 0.9276], ["H", "2i", 0.4422, 0.0447, 0.2274], ["H", "2i", 0.4577, 0.198, 0.6702], ["Br", "2i", 0.2323, 0.2269, 0.9431], ["Br", "2i", 0.3464, 0.51, 0.2517]], "relaxed_in": "r²SCAN+rVV10", "starting_structure": "a measured one from the Crystallography Open Database"}, "values": {"filled_shells": {"C 2p": {"electrons_per_atom": 3.1, "centre_eV": null, "lower_mark_eV": null, "upper_mark_eV": -1.6}, "H 1s": {"electrons_per_atom": 0.7, "centre_eV": -5.98, "lower_mark_eV": -10.6, "upper_mark_eV": -2.9}, "Br 4p": {"electrons_per_atom": 5.2, "centre_eV": -2.02, "lower_mark_eV": -5.0, "upper_mark_eV": -1.0}}, "shares_within_0.3_eV_of_the_valence_band_top_percent": {"C 2p": 85, "Br 4p": 13, "H 1s": 1, "the rest": 1}, "shares_within_0.3_eV_of_the_conduction_band_bottom_percent": {"C 2p": 78, "Br 4p": 15, "H 1s": 1, "the rest": 7}, "shares_of_the_highest_filled_state_percent": {"C 2p": 88, "Br 4p": 11, "H 1s": 1, "the rest": 1}, "shares_of_the_lowest_empty_state_percent": {"C 2p": 78, "Br 4p": 14, "H 1s": 1, "the rest": 7}}, "ground_state": {"method": "r²SCAN+rVV10", "program": "our DFT code", "energy_above_hull_meV_per_atom": 108, "magnetic_order": "none"}, "notes_on_the_results": {"notes": ["Part of C 2p lies far down, among the s bands, which pull its lower mark down to −11.9 eV, and can pull its centre too, which comes out at −5.57 eV, so neither is given as a value."]}, "run_times": {"this_property": ["Our DFT code, r²SCAN+rVV10 single point with density of states (30 atoms, 60 k-points, 630-point k-mesh for the density of states): 53 s on 16 vCPUs (AMD EPYC)."]}}